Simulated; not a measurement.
{"formula": "Ba2SrB2S6", "space_group": "C2/m", "property": "Seebeck coefficient against doping and temperature", "of": {"carriers": "electrons"}, "method": {"name": "Boltzmann equation at a constant relaxation time, on HSE06's bands with spin–orbit coupling, as our own script fitted them to its levels and r²SCAN's", "program": "The DFT code and BoltzTraP2 26.3.1", "known_error": "In our only tests with gaps over 1 eV in r²SCAN, on three oxides and TiCoSb, whose gaps reach 2.2 eV, it fell short of all 14 measured coefficients, typically by a third."}, "notes": ["BoltzTraP2 interpolated the bands from 310 k-points that symmetry leaves distinct, and misses further points near the edges by about 1 meV.", "Each mass is that of one parabolic band with as many electrons and the same conductivity or Seebeck coefficient.", "The values without an axis are for grains of all orientations side by side. In so low a symmetry the axes are the conductivity's principal ones, which are found anew at each doping and temperature.", "While one sign of carrier conducts, the coefficient depends on how the relaxation time changes with energy, and not on its length. The second set of values has scattering in proportion to the density of states, which in doped crystals missed measurements by more, nearly always falling short, and sometimes had the wrong sign.", "Doping only moves the Fermi level in the static crystal's bands, which is crude at 10²¹ per cm³. Phonon drag and polarons are left out, and whether the crystal can be so doped or so heated isn't calculated.", "The remaining notes are on the crystal's structure and ground state.", "The gap in r²SCAN+rVV10 is typically 20 to 30% too narrow, by our tests."], "structure": {"cell": {"a": 11.586, "b": 6.607, "c": 8.143, "beta": 118.77}, "sites": [["Ba", "4i", 0.2062, 0, 0.703], ["Sr", "2a", 0, 0, 0], ["B", "4i", 0.4599, 0, 0.2601], ["S", "4i", 0.2818, 0, 0.1521], ["S", "8j", 0.0513, 0.2636, 0.3135]], "relaxed_in": "r²SCAN+rVV10", "starting_structure": "a calculated one from the Alexandria database"}, "values": {"net_doping_per_cm3": [1e+18, 1e+19, 1e+20, 1e+21], "seebeck_coefficient_microvolt_per_K": {"300 K": [-470, -277, -118, -58], "600 K": [-597, -401, -222, -99], "900 K": [-676, -478, -288, -127]}, "seebeck_coefficient_with_scattering_by_density_of_states_microvolt_per_K": {"300 K": [-408, -217, -56, -4], "600 K": [-504, -307, -123, -29], "900 K": [-573, -376, -186, -58]}, "seebeck_coefficient_by_axis_microvolt_per_K": {"best conducting": {"300 K": [-472, -279, -122, -58], "600 K": [-602, -406, -226, -97], "900 K": [-676, -479, -288, -122]}, "second": {"300 K": [-474, -280, -118, -55], "600 K": [-594, -398, -217, -98], "900 K": [-673, -475, -285, -129]}, "third": {"300 K": [-458, -264, -109, -66], "600 K": [-594, -398, -224, -109], "900 K": [-680, -483, -295, -136]}}, "conductivity_over_relaxation_time_1e18_per_ohm_m_s": {"300 K": [0.035, 0.34, 3.2, 19], "600 K": [0.028, 0.28, 2.6, 18], "900 K": [0.022, 0.22, 2.1, 16]}, "conductivity_over_relaxation_time_by_axis_1e18_per_ohm_m_s": {"best conducting": {"300 K": [0.042, 0.42, 4.0, 26], "600 K": [0.036, 0.35, 3.3, 24], "900 K": [0.029, 0.29, 2.7, 21]}, "second": {"300 K": [0.042, 0.42, 4.0, 22], "600 K": [0.034, 0.34, 3.2, 21], "900 K": [0.027, 0.27, 2.5, 19]}, "third": {"300 K": [0.019, 0.19, 1.6, 10], "600 K": [0.015, 0.14, 1.3, 9.6], "900 K": [0.012, 0.12, 1.1, 8.9]}}, "fermi_level_above_the_conduction_band_bottom_eV": {"300 K": [-0.08, -0.01, 0.08, 0.24], "600 K": [-0.22, -0.1, 0.04, 0.22], "900 K": [-0.4, -0.22, -0.03, 0.2]}, "conductivity_mass_in_electron_masses": {"300 K": [0.81, 0.82, 0.89, 1.5], "600 K": [1.0, 1.0, 1.1, 1.6], "900 K": [1.3, 1.3, 1.3, 1.7]}, "seebeck_mass_in_electron_masses": {"300 K": [0.84, 0.84, 0.95, 2.0], "600 K": [1.1, 1.1, 1.3, 1.8], "900 K": [1.4, 1.4, 1.4, 1.6]}, "highest_power_factor_over_relaxation_time_1e10_W_per_m_K2_s": {"300 K": 6.9, "600 K": 19, "900 K": 28}, "doping_at_that_power_factor_per_cm3": {"300 K": 7e+20, "600 K": 6e+20, "900 K": 7e+20}, "seebeck_coefficient_at_that_power_factor_microvolt_per_K": {"300 K": -69, "600 K": -122, "900 K": -154}, "with_a_coefficient_of_at_least_100_microvolt_per_K": {"highest_power_factor_over_relaxation_time_1e10_W_per_m_K2_s": {"300 K": 4.8}, "doping_at_that_power_factor_per_cm3": {"300 K": 2e+20}, "seebeck_coefficient_at_that_power_factor_microvolt_per_K": {"300 K": -100}}, "gap_of_these_bands_eV": 3.09}, "ground_state": {"method": "r²SCAN+rVV10", "program": "dft", "energy_above_hull_meV_per_atom": 43, "magnetic_order": "none"}, "notes_on_the_results": {"notes": ["The bands are r²SCAN's, corrected by a fit to HSE06's own levels at 42 k-points. Near the edges the fit misses a point that is left out of it by about 2 meV, on average.", "The bands have a gap of 3.09 eV, against a gap of 2.48 eV in r²SCAN with spin–orbit coupling.", "Within 0.3 eV of their bottom, the conduction bands have minima at Γ (one valley) and at the zone-boundary point k = (1, 0, 0) (one valley, 0.15 eV higher). Here k is in the reciprocal axes of the conventional cell. Valleys with a barrier of under 15 meV between them count as one.", "The highest power factor is sought among the dopings of 10¹⁷ to 10²¹ per cm³ that give the coefficient the carriers' own sign, and leave the Fermi level within 0.5 eV of the gap. At 300 K its coefficient is under 100 μV/K in size, so the carriers' own conduction of heat would leave a poor thermoelectric."]}, "run_times": {"this_property": ["r²SCAN single point, 2 runs (11 atoms): 7 s (36 k-points) and 18 s (144 k-points) on 4 vCPUs (AMD EPYC).", "r²SCAN single point with band energies (11 atoms, 36 k-points, bands at 86 k-points): 7 s on 16 vCPUs (AMD EPYC).", "r²SCAN single point with band energies, 2 runs (11 atoms, 36 k-points): 13 s (bands at 24 k-points) and 14 s (bands at 30 k-points) on 4 vCPUs (AMD EPYC).", "r²SCAN+SOC single point with band energies, 5 runs (11 atoms, 36 k-points): from 11 s (bands at 10 k-points) to 56 s (bands at 170 k-points) on 16 vCPUs (Intel Xeon), summing to 2.3 min.", "Gaussian-process model of a hybrid's correction to the bands, 3 runs: 2 s each on 4 vCPUs (AMD EPYC), summing to 6 s.", "HSE06+SOC single point with band energies, 2 runs (11 atoms, 3×3×3 k-mesh, light settings): 66 s (bands at 14 k-points) and 2.2 min (bands at 18 k-points) on 16 vCPUs (Intel Xeon).", "BoltzTraP2, band interpolation and Boltzmann transport (11 atoms, 9 bands, 310 irreducible k-points): 7 s on 4 vCPUs (AMD EPYC).", "BoltzTraP2, band interpolation and search for valleys (11 atoms, 9 bands, 310 irreducible k-points): 4 s on 4 vCPUs (AMD EPYC).", "Together these used 96 vCPU-minutes."]}}